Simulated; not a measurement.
{"title": "Selective deposition: Hf(NMe₂)₄ [tetrakis(dimethylamido)hafnium] on a layer of the inhibitor aniline on bare tetragonal W₂N(001), of the β-Mo₂N type", "layer": {"each_molecule_binds_by": "aniline → C₆H₆N* + ½ H₂", "molecules_in_the_full_cell": 4, "molecules_per_nm2": 2.7, "note": "The layer is taken as given here, whether or not it would form and last at a process's temperature."}, "notation": "A star marks what is bound to the surface, and an inhibitor's group is written as its formula in square brackets.", "series": [{"series": "Selective deposition: Hf(NMe₂)₄ [tetrakis(dimethylamido)hafnium] on a layer of aniline on each surface", "what_changes": "the surface"}, {"series": "Selective deposition: each precursor on a layer of aniline on bare tetragonal W₂N(001), of the β-Mo₂N type", "what_changes": "the precursor"}, {"series": "Selective deposition: Hf(NMe₂)₄ [tetrakis(dimethylamido)hafnium] on a layer of each inhibitor on bare tetragonal W₂N(001), of the β-Mo₂N type", "what_changes": "the inhibitor"}], "method": {"slab": "The slab was cut from the bulk crystal, with 4 atomic layers. The lowest 2 are held at the bulk's places. The best arrangements from annealing with the learned potential PET-MAD-S were at most 0.01 eV lower in DFT. Learned potentials proposed the layer's packing. For this record DFT relaxed all but the 48 held atoms of the slab's 148 (W₆₄C₂₄H₂₄N₃₆), in a periodic cell of 12.10 by 12.10 Å at 90° (1.46 nm²) that is 30 Å high. Those atoms and that height are the full layer's.", "dft": "Plane-wave PAW DFT, with a cutoff of 510 eV (around which the plane waves fade out), a 2×2 mesh of k-points shifted from Γ by 0.5 and 0.5 of a step, Gaussian smearing of 0.2 eV and a dipole correction. Each gas is one molecule in a box, at the same cutoff. Structures were converged on r²SCAN+rVV10's own forces, to 0.05 eV/Å, or at worst 0.1, unless a doubt says otherwise, by our optimiser, in which a learned potential only chooses the next point. Each energy is then a single point with a search for lower electronic states, magnetic ones included. The values in optB88-vdW and rev-vdW-DF2 are such single points on r²SCAN+rVV10's structures, and not those methods' own minima or saddles.", "search": "The structures were proposed by the potential PET-MAD (PET-MAD-S 1.6, learned from r²SCAN without spin), with D3(BJ) added. For binding, the whole precursor was dropped on the layer from up to 30 starts, and the lowest were briefly annealed with the layer. A reaction's own start counts as bound too, unless the potential's way in to it has a hump that would hinder it. A lower start behind such a hump is noted, or listed as a reaction if it binds by over 1.8 eV. Each search's energies count from the lowest, in DFT, of a few forms of the layer alone, among them any lower one that it had itself made. These reactions were searched, unless a note says otherwise: the sort that is fastest on the clean face and up to two others, at the roomiest places that the layer leaves, and the likeliest of a few sorts of attack on the inhibitor. For each, the precursor was lowered into the layer from up to 30 starts, held with its bonds half made, and annealed. The lowest structures were climbed to saddles, or scanned along those bonds. Where the top was low, the precursor was also drawn back out by stages, to look for a higher point on its way in. DFT then converged the best path's top and its products, but didn't follow the path between them. A saddle has a negative curvature in DFT along the reacting bonds, and may have soft unstable motions besides. Where none was reached, the top is a structure that springs held, without the springs' energy, which can lie above or below the true saddle. Where the way in has a top too, the values are for the one whose free energy at 500 K is estimated to be higher, and each rate takes whichever is higher by its own method and temperature. A second learned potential also annealed some of the best structures, and its structure is used where DFT found that clearly lower. A lower pose or path, or another reaction altogether, may exist.", "states": "All of these are r²SCAN+rVV10's, unless a key names another method. An atom's number is its place in the cell, and a bonded neighbour is any atom within about 1.3 times the sum of the covalent radii, which at a saddle can be a mere contact. Energies count from the surface before the step, with any arriving gas far away. Atoms' moments are Hirshfeld's. The dipole is the whole cell's, and is positive where its positive end is on top. The room above a site is the mean distance to the inhibitors' nearest heavy atom from points 1.5, 3 and 4.5 Å above it, each counted up to 6 Å. Positions are those of the precursor and the atoms that hold it, with the vacuum along +z.", "rates": "Rates are by transition-state theory, from each named method's energies on r²SCAN+rVV10's structures, with a value for each temperature. The spread is the range of the methods' logarithms. rev-vdW-DF2 and optB88-vdW are close kin, so their agreement shows little. Gases are ideal, with their translation, rigid rotation, symmetry number and spin. Estimated vibrations come from a rule of ours, which turns a gas's rigid motions into soft vibrations and is fitted to calculated ones, so their prefactors are only typical ones. On 919 calculated states, most of them outside that fit, it misses the free energy's thermal part by 12% on average (about 13-fold in a rate at 280 °C), and by far more with bulky ligands, so it's shifted to match a like calculated state where there is one. For a bulky precursor that is bonded or reacting on an insulator's layer, that shift instead comes from fits of ours to how tightly its structure is held, made on about 4,000 calculated states. With each face left out in turn, they miss those states' thermal part by 5% on average (about threefold in a rate at 250 °C). They're less sure in the most crowded states, and at a top that is no saddle. On a conductor's layer the same fits are used, and are less sure, since they were made on insulators. They're corrected there by half of their mean miss on the clean face, for that precursor or else for others. Every site is taken to cover 0.2 nm², to match the calculated one, to ignore its neighbours and to trap each molecule that strikes it while it's empty. Desorption follows from that by detailed balance. “At once” marks a constant over kT/h, about 10¹³ s⁻¹, where this theory fails and no spread is given. A reaction's rate is how fast an unreacted site is converted for good, if that were its only reaction. A product can fall back until its by-product leaves, or until a further step uses it up, which is assumed to take a second. Only the time that a site spends unreacted is counted, so a rate can exceed that step's. An H atom that splits off an arriving molecule on a metal is assumed not to return. The rate includes the wait for a molecule, so it can't exceed the collisions, and methods that all reach that limit may still differ on the barrier. Tunnelling, other conformers and a weakly bound molecule's free gliding are left out, so the spread isn't the whole error. These are single steps on an ideal face, and not rates of growth."}, "known_errors": ["This method's transition states missed our check against measurements: r²SCAN+rVV10 put 18 of 19, mostly of small molecules on silicon and metals, lower against the gas than experiments do, and was off by 0.38 eV on average (76% of their mean size, or 3.7 decades in a rate at 250 °C), and rev-vdW-DF2 by 0.30 eV (59%). A second check judged r²SCAN+rVV10's mean errors by pass marks that we fixed beforehand. Its measurements are mostly of small molecules, and its desorptions mostly of weakly bound ones, near 200 K. The 55 free-energy barriers to desorption from metals were 22% off, mostly too high, which passes, but is no better than guessing one value for all (rev-vdW-DF2 was 30% off, mostly too low, and misses). Without Au and Ag r²SCAN+rVV10's error is 32%, which would miss. The 31 on bare oxides and graphite were 18% off, which passes (rev-vdW-DF2 was 29% off, and misses). The 20 prefactors of desorption were 1.5 decades off, mostly too high, which only just passes, but is no better than guessing one value for all. The 16 free-energy barriers to a first reaction on metals were 26% off, mostly too low, which misses (rev-vdW-DF2 was 26% off, mostly too low, and misses). The 14 free-energy barriers to a layer's decomposition on metals were 51% off, mostly too high, which misses, and is no better than guessing one value for all (rev-vdW-DF2 was 50% off, and misses). The worst was four times too high, in a perfect layer that left its fragments no free site, and 3 more layers gave no value. The 10 chances that a precursor reacts at a collision were 4.2 decades off, too high in 8, which misses, and is no better than guessing one value for all (rev-vdW-DF2 was 4.0 decades off, too high in 8, and misses). About half of those references are our estimates from the dose that saturates a face, whereas the calculation is for its best site. The 12 chances that H₂ or CH₄ reacts at a collision with a metal were 1.6 decades off, too high in 12, which passes (rev-vdW-DF2 was 1.0 decades off, too high in 10, and passes). The 43 full layers' densities were 27% off, which misses. On metals the outcome was right for 42 of 43 molecules that react on heating, and 18 of 27 that leave whole, which misses. Another 5 of its slowest cases hadn't ended. No rate was checked for a precursor of Mo, Ru or Hf, on a native oxide, or for any precursor on a layer.", "The layer is one packing in a small periodic cell, on an ideal slab, and a missing molecule repeats in every cell. A real layer has a range of gaps, and boundaries and dirt, and can spread aside to make room. A co-reactant can also change it, as by hydrolysing a silane's remaining ligands. So these numbers don't say whether a real film grows. No barrier in a layer has been checked against a measurement.", "Forty cases on layers were searched again, from another seed and with twice the effort. In r²SCAN+rVV10, 76 bound states moved by 0.06 eV on average (5% of the binding), and three were lower by 0.2 to 0.9 eV. 126 reactions' tops moved by 0.15 eV (13% of their mean distance from the gas's level): 12 were lower by 0.2 to 1.3 eV, and 14 higher by 0.2 to 1.0. So the fastest rate at 250 °C moved over a hundredfold on 17 of 75 faces. Both searches share their potentials and their rules for sites, and can miss the same path.", "Outside the rates, energies are electronic ones, extrapolated to no smearing, with no zero-point, thermal or entropy terms and no spin–orbit coupling. They hold for this slab and coverage, and the slab's size wasn't varied for this case.", "These are calculated steps on ideal slabs, and no forecast of whether or where a film grows, even where the methods agree. A rule that we built on such steps called 22 of 50 published cases of selective deposition rightly (44%), where always saying “no selectivity” gets 25.", "The W₂N(001) slab isn't in its lowest form. The values here count from the slab as it was prepared, unless they say otherwise."], "doubts": ["This ordered crystal is a model of the cubic phase, whose N atoms are disordered."], "on_the_full_layer": {"the_layer_alone": {"room_above_the_roomiest_site_Å": 2.7, "moments_muB": {"cell": -0.04}, "work_function_eV": 3.47, "cell's_moment_by_method_muB": {"r²SCAN+rVV10": 0.0, "rev-vdW-DF2": 0.0, "optB88-vdW": 0.0}, "dipole_e_Å": 0.73}, "binding": {"value": {"quantity": "adsorption energy of the whole precursor, which is negative where it binds", "eV": {"r²SCAN+rVV10": -0.91, "optB88-vdW": -1.07, "rev-vdW-DF2": -0.77}, "agreement": "The slab's 3 methods with dispersion agree on the sign, and span 0.30 eV, or 33% of r²SCAN+rVV10's value."}, "held_by": "no bond or hydrogen bond, going by distances", "shortest_distances_Å": {"its H to an inhibitor's H": 2.08}, "height_of_its_Hf_above_the_undisturbed_layer's_highest_heavy_atom_Å": 2.9, "bader_charge_of_the_bound_molecule_e": 0.0, "notes": ["In optB88-vdW the atoms' moments differ much from r²SCAN+rVV10's in the bound precursor and the layer alone.", "In rev-vdW-DF2 the atoms' moments differ much from r²SCAN+rVV10's in the bound precursor and the layer alone."]}, "reactions": [{"sort": "scission of one of its C–H bonds on the face's metal atoms", "equation": "Hf(NMe₂)₄ → C₈H₂₃HfN₄* + H*, by C–H scission, on the face's metal atoms", "outcome": "DFT converged a saddle. On the way in between the inhibitors, the potential found no hump that lay above both its own top of the reaction and a level 1.1 eV under the gas.", "doubts": ["Some of these results are doubtful; see the notes after them."], "values": [{"quantity": "energy of the saddle, from the layer and the gas apart", "eV": {"r²SCAN+rVV10": 0.51, "optB88-vdW": 0.48, "rev-vdW-DF2": 0.78}, "agreement": "The slab's 3 methods with dispersion agree on the sign, and span 0.30 eV, or 59% of r²SCAN+rVV10's value."}, {"quantity": "barrier, from the bound precursor to the saddle", "eV": {"r²SCAN+rVV10": 1.42, "optB88-vdW": 1.54, "rev-vdW-DF2": 1.55}, "agreement": "The slab's 3 methods with dispersion span 0.13 eV, or 9% of r²SCAN+rVV10's value."}, {"quantity": "that top less the same reaction's on the clean face, each from its own reactants apart, in its own cell and at its own best site, which needn't be the same one", "eV": {"r²SCAN+rVV10": 4.88, "optB88-vdW": 4.12, "rev-vdW-DF2": 4.38}, "agreement": "The slab's 3 methods with dispersion agree on the sign, and span 0.76 eV, or 16% of r²SCAN+rVV10's value."}, {"quantity": "reaction energy with all the products on the surface, from the layer and the gas apart", "eV": {"r²SCAN+rVV10": 0.21, "optB88-vdW": 0.12, "rev-vdW-DF2": 0.41}, "agreement": "The slab's 3 methods with dispersion agree on the sign, and span 0.29 eV, or 138% of r²SCAN+rVV10's value."}], "notes": ["In optB88-vdW the atoms' moments differ much from r²SCAN+rVV10's in the reaction's top, the products on the surface and the layer alone.", "In rev-vdW-DF2 the atoms' moments differ much from r²SCAN+rVV10's in the reaction's top, the products on the surface and the layer alone."], "states": [{"state": "the reaction's top", "energy_eV": 0.51, "lengths_Å": {"C161–H167": 1.85, "H167–W96": 1.85, "C161–W96": 3.43}, "height_of_its_Hf_above_the_undisturbed_layer's_highest_heavy_atom_Å": 1.7, "other_changes_among_the_surface's_own_bonds": "W93–C142 formed, and W93–C137 and W93–C138 parted", "bonded_neighbours_Å": {"W96": "H167 1.85, N83 2.02, N59 2.14, N136 2.29, N84 2.36", "C161": "H166 1.08, H165 1.08, N160 1.32", "H167": "W96 1.85"}, "bader_charges_e": {"W96": 1.33, "C161": 0.61, "H167": -0.32}, "moments_muB": {"cell": -0.14, "W96": 0.0, "C161": 0.0, "H167": 0.0}, "work_function_eV": 2.69, "dipole_e_Å": 1.37}, {"state": "the products on the surface", "energy_eV": 0.21, "lengths_Å": {"C161–H167": 3.87, "H167–W96": 1.81, "C161–W96": 4.39}, "height_of_its_Hf_above_the_undisturbed_layer's_highest_heavy_atom_Å": 2.8, "other_changes_among_the_surface's_own_bonds": "W93–C141 and W93–C142 formed, and W93–C137 and W93–C138 parted", "bonded_neighbours_Å": {"W96": "H167 1.81, N83 2.00, N59 2.03, N136 2.22, N84 2.40", "C161": "H166 1.08, H165 1.09, N160 1.32", "H167": "W96 1.81, W75 2.03"}, "bader_charges_e": {"W96": 1.45, "C161": 0.55, "H167": -0.39}, "moments_muB": {"cell": -0.6, "W96": 0.0, "C161": -0.26, "H167": 0.0}, "work_function_eV": 2.5, "dipole_e_Å": 1.52}], "notes_on_the_results": {"doubts": ["Its saddle wasn't followed down to the reactants and the products.", "Its product has a HfC₈H₂₃N₄ with no bond to the face or the layer. Whether that would stay wasn't calculated."]}}, {"sort": "scission of its Hf–NMe₂ bond", "equation": "Hf(NMe₂)₄ → Hf(NMe₂)₃* + NMe₂*"}, {"sort": "an attack at the inhibitor's own N–H", "equation": "[C₆H₅N]H* + Hf(NMe₂)₄ → [C₆H₅N]Hf(NMe₂)₃* + HNMe₂", "outcome": "DFT converged a saddle, which in the learned potential leads from the whole precursor to the products. On the way in between the inhibitors, the potential found no hump that lay above both its own top of the reaction and a level 1.1 eV under the gas.", "values": [{"quantity": "energy of the saddle, from the layer and the gas apart", "eV": {"r²SCAN+rVV10": 0.0, "optB88-vdW": -0.27, "rev-vdW-DF2": 0.09}, "agreement": "The slab's 3 methods with dispersion disagree on the sign, and span 0.36 eV."}, {"quantity": "barrier, from the bound precursor to the saddle", "eV": {"r²SCAN+rVV10": 0.91, "optB88-vdW": 0.8, "rev-vdW-DF2": 0.86}, "agreement": "The slab's 3 methods with dispersion span 0.11 eV, or 12% of r²SCAN+rVV10's value."}, {"quantity": "reaction energy with all the products on the surface, from the layer and the gas apart", "eV": {"r²SCAN+rVV10": -0.92, "optB88-vdW": -1.18, "rev-vdW-DF2": -0.78}, "agreement": "The slab's 3 methods with dispersion agree on the sign, and span 0.40 eV, or 43% of r²SCAN+rVV10's value."}, {"quantity": "reaction energy with its last product in the gas, from the layer and the gas apart", "eV": {"r²SCAN+rVV10": -0.09, "optB88-vdW": -0.33, "rev-vdW-DF2": -0.06}, "agreement": "The slab's 3 methods with dispersion agree on the sign, and span 0.27 eV, about a value near zero."}], "notes": ["In optB88-vdW the atoms' moments differ much from r²SCAN+rVV10's in the reaction's top, the products on the surface, the surface without what leaves and the layer alone.", "In rev-vdW-DF2 the atoms' moments differ much from r²SCAN+rVV10's in the reaction's top, the products on the surface, the surface without what leaves and the layer alone."], "states": [{"state": "the reaction's top", "energy_eV": 0.0, "lengths_Å": {"H104–N151": 1.34, "Hf149–N97": 2.24, "N97–H104": 1.26, "Hf149–N151": 2.39}, "height_of_its_Hf_above_the_undisturbed_layer's_highest_heavy_atom_Å": 2.2, "other_changes_among_the_surface's_own_bonds": "W95–N97 and W95–C98 parted", "bonded_neighbours_Å": {"N97": "H104 1.26, C98 1.29, Hf149 2.24", "H104": "N97 1.26, N151 1.34, Hf149 2.32", "Hf149": "N169 2.01, N160 2.05, N178 2.06, N97 2.24, N151 2.39, H104 2.32", "N151": "H104 1.34, C150 1.45, C152 1.45, Hf149 2.39"}, "bader_charges_e": {"N97": -1.49, "H104": 0.46, "Hf149": 2.46, "N151": -1.22}, "moments_muB": {"cell": -0.02, "N97": 0.0, "H104": 0.0, "Hf149": 0.0, "N151": 0.0}, "work_function_eV": 3.89, "dipole_e_Å": 0.39}, {"state": "the products on the surface", "energy_eV": -0.92, "lengths_Å": {"H104–N151": 1.02, "Hf149–N97": 2.02, "N97–H104": 2.97, "Hf149–N151": 2.5}, "height_of_its_Hf_above_the_undisturbed_layer's_highest_heavy_atom_Å": 1.9, "other_changes_among_the_surface's_own_bonds": "W95–N97 and W95–C98 parted", "bonded_neighbours_Å": {"N97": "C98 1.28, Hf149 2.02", "H104": "N151 1.02", "Hf149": "N97 2.02, N160 2.06, N169 2.07, N178 2.09, N151 2.50", "N151": "H104 1.02, C150 1.47, C152 1.47, Hf149 2.50"}, "bader_charges_e": {"N97": -1.52, "H104": 0.36, "Hf149": 2.45, "N151": -1.08}, "moments_muB": {"cell": -0.01, "N97": 0.0, "H104": 0.0, "Hf149": 0.0, "N151": 0.0}, "work_function_eV": 3.51, "dipole_e_Å": 0.7}, {"state": "the surface without what leaves", "energy_eV": -0.09, "lengths_Å": {"Hf149–N97": 2.0}, "height_of_its_Hf_above_the_undisturbed_layer's_highest_heavy_atom_Å": 1.8, "other_changes_among_the_surface's_own_bonds": "W95–N97 and W95–C98 parted", "bonded_neighbours_Å": {"N97": "C98 1.28, Hf149 2.00", "Hf149": "N97 2.00, N160 2.03, N169 2.03, N178 2.07"}, "bader_charges_e": {"N97": -1.53, "Hf149": 2.4}, "moments_muB": {"cell": -0.01, "N97": 0.0, "Hf149": 0.0}, "work_function_eV": 3.68, "dipole_e_Å": 0.57}], "positions_Å": {"the reaction's top": "N97 9.19 5.26 15.73; C98 9.15 4.40 14.76; H104 8.11 5.60 16.29; Hf149 9.68 5.03 17.90; C150 6.38 4.82 17.55; N151 7.46 5.78 17.44; C152 6.99 7.13 17.66; H153 6.00 4.73 18.58; H154 5.51 5.10 16.93; H155 6.72 3.83 17.24; H156 6.24 7.44 16.91; H157 7.82 7.83 17.61; H158 6.52 7.25 18.64; C159 8.50 6.41 20.40; N160 9.68 6.22 19.57; C161 10.81 6.88 20.18; H162 8.22 7.47 20.48; H163 7.65 5.86 19.99; H164 8.68 6.04 21.42; H165 11.72 6.69 19.62; H166 10.97 6.53 21.21; H167 10.66 7.97 20.24; C168 9.51 2.08 17.58; N169 9.27 3.16 18.52; C170 8.72 2.69 19.77; H171 8.58 1.56 17.30; H172 10.19 1.32 18.00; H173 9.96 2.46 16.66; H174 8.57 3.53 20.45; H175 7.75 2.19 19.62; H176 9.39 1.97 20.26; C177 12.68 4.01 17.85; N178 11.71 5.05 17.59; C179 12.34 6.25 17.11; H180 12.19 3.11 18.22; H181 13.25 3.75 16.95; H182 13.42 4.32 18.61; H183 13.12 6.62 17.79; H184 12.83 6.11 16.12; H185 11.61 7.06 16.99"}}], "rates": {"celsius": [150, 250, 350], "gas_pressure_Pa": 10, "log10_collisions_with_a_site_per_second": [4.1, 4.1, 4.0], "the_whole_molecule": {"vibrations": "estimated", "entropy_of_adsorption_J_per_mol_K_at_250_C_and_1_bar": -215, "desorption": {"log10_prefactor_per_second_at_250_C": 19.1, "arrhenius_activation_energy_eV_at_250_C": {"r²SCAN+rVV10": 0.8, "rev-vdW-DF2": 0.66, "optB88-vdW": 0.95}, "log10_rate_constant_per_second": {"r²SCAN+rVV10": [9.6, 11.4, 12.6], "rev-vdW-DF2": [11.2, 12.8, "at once"], "optB88-vdW": [7.7, 9.9, 11.4], "spread": [3.5, 2.9, null]}}, "log10_share_of_sites_taken_if_it_did_not_react": {"r²SCAN+rVV10": [-5.4, -7.3, -8.6], "rev-vdW-DF2": [-7.1, -8.7, -9.7], "optB88-vdW": [-3.6, -5.8, -7.3], "spread": [3.5, 2.9, 2.4]}}, "reactions": [{"equation": "Hf(NMe₂)₄ → C₈H₂₃HfN₄* + H*, by C–H scission, on the face's metal atoms", "note": "By r²SCAN+rVV10 at 150 °C its H could return within a second, so its rate holds only if that H is carried off.", "vibrations": "estimated", "over_its_transition_state_from_the_bound_molecule": {"log10_prefactor_per_second_at_250_C": 10.1, "log10_rate_constant_per_second": {"r²SCAN+rVV10": [-5.0, -2.1, -0.1], "rev-vdW-DF2": [-6.5, -3.3, -1.1], "optB88-vdW": [-6.4, -3.2, -1.1], "spread": [1.5, 1.2, 1.0]}}, "log10_rate_per_site_per_second_if_it_were_the_only_reaction": {"r²SCAN+rVV10": [-10.4, -9.4, -8.7], "rev-vdW-DF2": [-13.6, -12.0, -10.8], "optB88-vdW": [-9.9, -9.0, -8.4], "spread": [3.7, 3.0, 2.4]}}, {"equation": "Hf(NMe₂)₄ → Hf(NMe₂)₃* + NMe₂*"}, {"equation": "[C₆H₅N]H* + Hf(NMe₂)₄ → [C₆H₅N]Hf(NMe₂)₃* + HNMe₂, where the inhibitor's group is in square brackets", "vibrations": "estimated", "over_its_transition_state_from_the_bound_molecule": {"log10_prefactor_per_second_at_250_C": 11.3, "arrhenius_activation_energy_eV_at_250_C": {"r²SCAN+rVV10": 0.77, "rev-vdW-DF2": 0.72, "optB88-vdW": 0.66}, "log10_rate_constant_per_second": {"r²SCAN+rVV10": [2.1, 3.8, 5.0], "rev-vdW-DF2": [2.7, 4.3, 5.4], "optB88-vdW": [3.4, 4.9, 5.9], "spread": [1.3, 1.1, 0.9]}}, "log10_reverse_rate_constant_per_second": {"r²SCAN+rVV10": [4.4, 6.2, 7.5], "rev-vdW-DF2": [5.0, 6.7, 7.9], "optB88-vdW": [4.5, 6.3, 7.5], "spread": [0.6, 0.5, 0.4]}, "desorption_of_its_by_product": {"log10_prefactor_per_second_at_250_C": 18.5, "arrhenius_activation_energy_eV_at_250_C": {"r²SCAN+rVV10": 0.72, "rev-vdW-DF2": 0.61, "optB88-vdW": 0.74}, "log10_rate_constant_per_second": {"r²SCAN+rVV10": [9.8, 11.5, 12.6], "rev-vdW-DF2": [11.2, 12.6, "at once"], "optB88-vdW": [9.7, 11.4, 12.5], "spread": [1.5, 1.2, null]}}, "log10_chance_that_a_colliding_molecule_reacts_before_it_leaves": {"r²SCAN+rVV10": [-7.5, -7.6, -7.6], "rev-vdW-DF2": [-8.6, -8.4, -8.3], "optB88-vdW": [-4.3, -5.0, -5.4], "spread": [4.3, 3.4, 2.9]}, "log10_rate_per_site_per_second_if_it_were_the_only_reaction": {"r²SCAN+rVV10": [-3.3, -3.5, -3.5], "rev-vdW-DF2": [-4.4, -4.4, -4.3], "optB88-vdW": [-0.2, -0.9, -1.4], "spread": [4.2, 3.5, 2.9]}}]}}, "on_the_layer_with_one_molecule_missing": {"doubts": ["Some of these results are doubtful; see the notes after them."], "the_layer_alone": {"room_above_the_roomiest_site_Å": 4.2, "moments_muB": {"cell": -0.05}, "work_function_eV": 3.78, "cell's_moment_by_method_muB": {"r²SCAN+rVV10": 0.0, "rev-vdW-DF2": 0.0, "optB88-vdW": 0.0}, "dipole_e_Å": 0.49}, "binding": {"doubts": ["Some of these results are doubtful; see the notes after them."], "value": {"quantity": "adsorption energy of the whole precursor, which is negative where it binds", "eV": {"r²SCAN+rVV10": -2.44, "optB88-vdW": -2.1, "rev-vdW-DF2": -1.89}, "agreement": "The slab's 3 methods with dispersion agree on the sign, and span 0.55 eV, or 23% of r²SCAN+rVV10's value."}, "held_by": "bonding of its Hf to an inhibitor's N, bonding of its N to the face's W, bonding of its C to the face's W and hydrogen bonding of its N to an inhibitor's H", "shortest_distances_Å": {"its Hf to an inhibitor's N": 2.39, "its N to the face's W": 2.28}, "height_of_its_Hf_above_the_undisturbed_layer's_highest_heavy_atom_Å": 0.8, "bader_charge_of_the_bound_molecule_e": 0.12, "notes": ["In optB88-vdW the atoms' moments differ much from r²SCAN+rVV10's in the bound precursor and the layer alone.", "In rev-vdW-DF2 the atoms' moments differ much from r²SCAN+rVV10's in the bound precursor and the layer alone."], "notes_on_the_results": {"doubts": ["The program warned of the electronic state or energy of the bound precursor (unconfirmed state)."]}}, "reactions": [{"sort": "scission of one of its C–H bonds on the face's metal atoms", "equation": "Hf(NMe₂)₄ → C₈H₂₃HfN₄* + H*, by C–H scission, on the face's metal atoms", "outcome": "DFT converged a saddle, which in the learned potential leads from the whole precursor to the products. On the way in between the inhibitors, the potential found no hump that lay above both its own top of the reaction and a level 1.1 eV under the gas.", "doubts": ["Some of these results are doubtful; see the notes after them."], "values": [{"quantity": "energy of the saddle, from the layer and the gas apart", "eV": {"r²SCAN+rVV10": -2.0, "optB88-vdW": -1.7, "rev-vdW-DF2": -1.52}, "agreement": "The slab's 3 methods with dispersion agree on the sign, and span 0.48 eV, or 24% of r²SCAN+rVV10's value."}, {"quantity": "barrier, from the bound precursor to the saddle", "eV": {"r²SCAN+rVV10": 0.44, "optB88-vdW": 0.4, "rev-vdW-DF2": 0.37}, "agreement": "The slab's 3 methods with dispersion span 0.07 eV, or 16% of r²SCAN+rVV10's value."}, {"quantity": "that top less the same reaction's on the clean face, each from its own reactants apart, in its own cell and at its own best site, which needn't be the same one", "eV": {"r²SCAN+rVV10": 2.36, "optB88-vdW": 1.94, "rev-vdW-DF2": 2.08}, "agreement": "The slab's 3 methods with dispersion agree on the sign, and span 0.42 eV, or 18% of r²SCAN+rVV10's value."}, {"quantity": "reaction energy with all the products on the surface, from the layer and the gas apart", "eV": {"r²SCAN+rVV10": -3.15, "optB88-vdW": -2.79, "rev-vdW-DF2": -2.54}, "agreement": "The slab's 3 methods with dispersion agree on the sign, and span 0.61 eV, or 19% of r²SCAN+rVV10's value."}], "notes": ["In optB88-vdW the atoms' moments differ much from r²SCAN+rVV10's in the reaction's top, the products on the surface and the layer alone.", "In rev-vdW-DF2 the atoms' moments differ much from r²SCAN+rVV10's in the reaction's top, the products on the surface and the layer alone."], "states": [{"state": "the reaction's top", "energy_eV": -2.0, "lengths_Å": {"C148–H154": 1.46, "H154–W96": 1.81, "C148–W96": 2.42}, "height_of_its_Hf_above_the_undisturbed_layer's_highest_heavy_atom_Å": 1.0, "bonded_neighbours_Å": {"W96": "H154 1.81, N59 2.09, N83 2.11, N84 2.24, C148 2.42", "C148": "H153 1.09, H152 1.10, N147 1.47, W96 2.42, Hf136 2.79", "H154": "W96 1.81"}, "bader_charges_e": {"W96": 1.15, "C148": 0.04, "H154": -0.14}, "moments_muB": {"cell": -0.16, "W96": 0.0, "C148": 0.0, "H154": 0.0}, "work_function_eV": 3.33, "dipole_e_Å": 0.86}, {"state": "the products on the surface", "energy_eV": -3.15, "lengths_Å": {"C148–H154": 2.78, "H154–W96": 3.23, "C148–W96": 2.21}, "height_of_its_Hf_above_the_undisturbed_layer's_highest_heavy_atom_Å": 0.9, "bonded_neighbours_Å": {"W96": "N83 2.08, N59 2.11, N84 2.22, C148 2.21", "C148": "H153 1.09, H152 1.11, N147 1.51, W96 2.21, Hf136 2.76", "H154": "W80 1.71"}, "bader_charges_e": {"W96": 1.26, "C148": -0.08, "H154": -0.37}, "moments_muB": {"cell": -0.07, "W96": 0.0, "C148": 0.0, "H154": 0.0}, "work_function_eV": 3.58, "dipole_e_Å": 0.64}], "positions_Å": {"the reaction's top": "N59 1.51 7.55 10.02; W79 -1.48 7.64 11.98; N83 0.06 6.05 12.22; N84 3.11 9.11 12.18; W93 -1.49 10.63 12.05; W96 1.40 7.68 12.10; N97 -2.14 5.58 14.23; Hf136 -1.35 6.70 16.07; C137 -0.74 3.86 17.22; N138 -0.22 5.13 16.76; C139 1.15 5.30 17.24; H140 -0.12 3.02 16.86; H141 -0.74 3.80 18.32; H142 -1.76 3.69 16.88; H143 1.80 4.51 16.86; H144 1.20 5.28 18.33; H145 1.56 6.26 16.91; C146 -1.45 9.41 14.57; N147 -1.00 8.07 14.20; C148 0.45 7.92 14.31; H149 -2.53 9.49 14.42; H150 -1.24 9.65 15.62; H151 -0.89 10.23 14.04; H152 0.73 6.86 14.42; H153 0.90 8.47 15.14; H154 0.95 8.91 13.36; C155 -4.06 5.57 17.21; N156 -3.22 6.70 16.88; C157 -3.80 7.92 17.41; H158 -3.66 4.64 16.79; H159 -5.08 5.69 16.82; H160 -4.15 5.44 18.30; H161 -3.16 8.78 17.20; H162 -4.78 8.12 16.96; H163 -3.94 7.86 18.50; C164 -0.72 7.70 18.66; N165 -0.46 8.15 17.29; C166 0.40 9.30 17.38; H167 -1.33 6.79 18.68; H168 0.21 7.48 19.19; H169 -1.26 8.46 19.24; H170 0.60 9.77 16.42; H171 -0.03 10.08 18.03; H172 1.38 9.04 17.82"}, "notes_on_the_results": {"doubts": ["The program warned of the electronic state or energy of the reaction's top (unconfirmed state).", "The program warned of the electronic state or energy of the products on the surface (unconfirmed state)."]}}], "not_searched": ["No further reaction was searched, since in the learned potential the precursor reacts freely with the face itself."], "rates": {"celsius": [150, 250, 350], "gas_pressure_Pa": 10, "log10_collisions_with_a_site_per_second": [4.1, 4.1, 4.0], "the_whole_molecule": {"vibrations": "estimated", "entropy_of_adsorption_J_per_mol_K_at_250_C_and_1_bar": -318, "desorption": {"log10_prefactor_per_second_at_250_C": 24.5, "arrhenius_activation_energy_eV_at_250_C": {"r²SCAN+rVV10": 2.41, "rev-vdW-DF2": 1.86, "optB88-vdW": 2.07}, "log10_rate_constant_per_second": {"r²SCAN+rVV10": [-4.3, 1.2, 5.0], "rev-vdW-DF2": [2.3, 6.6, 9.4], "optB88-vdW": [-0.2, 4.5, 7.7], "spread": [6.6, 5.4, 4.4]}}, "log10_share_of_sites_taken_if_it_did_not_react": {"r²SCAN+rVV10": [0.0, 0.0, -1.0], "rev-vdW-DF2": [0.0, -2.5, -5.4], "optB88-vdW": [0.0, -0.6, -3.7], "spread": [0.0, 2.5, 4.4]}}, "reactions": [{"equation": "Hf(NMe₂)₄ → C₈H₂₃HfN₄* + H*, by C–H scission, on the face's metal atoms", "vibrations": "estimated", "over_its_transition_state_from_the_bound_molecule": {"log10_prefactor_per_second_at_250_C": 13.7, "arrhenius_activation_energy_eV_at_250_C": {"r²SCAN+rVV10": 0.4, "rev-vdW-DF2": 0.33, "optB88-vdW": 0.36}, "log10_rate_constant_per_second": {"r²SCAN+rVV10": [8.9, 9.8, 10.4], "rev-vdW-DF2": [9.7, 10.5, 11.0], "optB88-vdW": [9.3, 10.2, 10.7], "spread": [0.8, 0.7, 0.6]}}, "log10_reverse_rate_constant_per_second": {"r²SCAN+rVV10": [-0.9, 1.7, 3.6], "rev-vdW-DF2": [0.6, 3.0, 4.6], "optB88-vdW": [-0.3, 2.3, 4.1], "spread": [1.5, 1.3, 1.0]}, "log10_chance_that_a_colliding_molecule_reacts_before_it_leaves": {"r²SCAN+rVV10": [0.0, 0.0, 0.0], "rev-vdW-DF2": [0.0, 0.0, 0.0], "optB88-vdW": [0.0, 0.0, 0.0], "spread": [0.0, 0.0, 0.0]}, "log10_rate_per_site_per_second": {"r²SCAN+rVV10": [4.1, 4.1, 4.0], "rev-vdW-DF2": [4.1, 4.1, 4.0], "optB88-vdW": [4.1, 4.1, 4.0], "spread": [0.0, 0.0, 0.0]}}]}, "notes_on_the_results": {"doubts": ["The program warned of the electronic state or energy of the layer alone (unconfirmed state)."]}}, "run_times": ["annealing of the layer with the learned potential PET-MAD and D3(BJ), 2 runs (135 to 148 atoms): 210 to 245 s each on 16 vCPUs (Intel Xeon).", "search for the precursor's poses on the layer with the learned potential PET-MAD and D3(BJ), 2 runs (172 to 185 atoms): 589 to 810 s each on 16 vCPUs (Intel Xeon).", "search for the precursor's reaction in the layer with the learned potential PET-MAD and D3(BJ), 4 runs (172 to 185 atoms): 1,296 to 3,294 s each on 16 vCPUs (AMD EPYC).", "r²SCAN+rVV10 relaxation of a molecule in the DFT code, with the learned potential PET-MAD choosing the steps (37 atoms): 169 s on 16 vCPUs (AMD EPYC).", "r²SCAN+rVV10 single point of a molecule in the DFT code, with a search for lower electronic states (37 atoms): 47 s on 16 vCPUs (AMD EPYC).", "r²SCAN+rVV10 relaxation, with the learned potential PET-MAD choosing the steps, 8 runs (172 to 185 atoms): 638 to 1,478 s each on 32 vCPUs (AMD EPYC, Intel Xeon).", "anneals by molecular dynamics, and relaxations with a learned potential, and not DFT, 6 runs (172 to 185 atoms): 144 to 170 s each on one shared H100.", "r²SCAN+rVV10 single point, with a search for lower electronic states, 12 runs (135 to 185 atoms): 1,035 to 4,267 s each on 32 vCPUs (AMD EPYC, Intel Xeon).", "r²SCAN+rVV10 relaxation, with the learned potential PET-MAD choosing the steps, 3 runs (135 to 148 atoms): 1,442 to 1,858 s each on 16 vCPUs (AMD EPYC, Intel Xeon).", "r²SCAN+rVV10 search for a saddle in the DFT code, with the learned potential PET-MAD choosing the steps, 5 runs (172 to 185 atoms): 968 to 1,656 s each on 32 vCPUs (AMD EPYC, Intel Xeon).", "r²SCAN+rVV10 held relaxation, with the learned potential PET-MAD choosing the steps (185 atoms): 1,212 s on 32 vCPUs (AMD EPYC).", "r²SCAN+rVV10 relaxation of a molecule in the DFT code, with the learned potential PET-MAD choosing the steps (10 atoms): 28 s on 8 vCPUs (AMD EPYC).", "r²SCAN+rVV10 single point of a molecule in the DFT code, with a search for lower electronic states (10 atoms): 24 s on 8 vCPUs (AMD EPYC).", "rev-vdW-DF2 single point, with a search for lower electronic states, 12 runs (135 to 185 atoms): 236 to 763 s each on 32 vCPUs (AMD EPYC, Intel Xeon).", "optB88-vdW single point, with a search for lower electronic states, 12 runs (135 to 185 atoms): 222 to 1,038 s each on 32 vCPUs (AMD EPYC, Intel Xeon).", "rev-vdW-DF2 single point of a molecule in the DFT code, with a search for lower electronic states (37 atoms): 23 s on 16 vCPUs (AMD EPYC).", "optB88-vdW single point of a molecule in the DFT code, with a search for lower electronic states (37 atoms): 24 s on 16 vCPUs (AMD EPYC).", "rev-vdW-DF2 single point of a molecule in the DFT code, with a search for lower electronic states (10 atoms): 25 s on 8 vCPUs (Intel Xeon).", "optB88-vdW single point of a molecule in the DFT code, with a search for lower electronic states (10 atoms): 25 s on 8 vCPUs (Intel Xeon)."]}